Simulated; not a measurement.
{"formula": "GdRhTe", "space_group": "F-43m", "property": "orbital make-up of the electronic states", "method": {"name": "r²SCAN, with Löwdin's projections of the states", "program": "our DFT code", "known_error": "In our tests on 61 crystals, our DFT code and VASP agreed within 0.05 eV on a centre and 1 point on a share nine times in ten, but another choice of orbitals often changes a share by 10 to 60% of itself, and typically moves a centre by 0.1 eV, or by 0.3 for an early metal's d and 0.7 for a metal's p."}, "notes": ["Our DFT code projects the states on free atoms' orbitals, made orthogonal by Löwdin's method, and our own script averages over energy, so counts and shares are approximate.", "A shell's centre is the mean energy of the middle 80% of its filled states, over all its element's atoms, and its marks are the means around their 10% and 90% points. Its count includes its share of the bonds, so a formally empty shell has one too.", "r²SCAN puts Gd's filled 4f states about 3 eV too high, and its empty ones too low.", "Energies are from the valence-band top, and states are counted down to −12 eV, or −17 for Gd 5d, Te 5s and Te 5p. A shell may have gaps between its marks, so its centre is a mean and needn't be a level. Weight in a distant band can pull a mark far out, and the centre too.", "The shares of the highest filled and the lowest empty state are means over any states that are degenerate with them. Those within 0.3 eV can differ, since a flatter band nearby can outweigh that state.", "The d shell of Gd is wide enough to take in part of the neighbours' states, so its weight in the filled states can be too high.", "These states are calculated without spin–orbit coupling, which would split Gd 4f and Te 5p.", "The remaining notes are on the crystal's structure and ground state.", "r²SCAN can choose the wrong magnetic order, or give one to a crystal that really has none."], "caution": "Some of these results are doubtful; see the notes after them.", "structure": {"cell": {"a": 6.544}, "sites": [["Gd", "4a", 0, 0, 0], ["Rh", "4c", 0.25, 0.25, 0.25], ["Te", "4b", 0.5, 0.5, 0.5]], "relaxed_in": "r²SCAN", "starting_structure": "a calculated one from the Open Quantum Materials Database"}, "values": {"filled_shells": {"Gd 5d": {"electrons_per_atom": 2.2, "centre_eV": -2.81, "lower_mark_eV": null, "upper_mark_eV": -0.9}, "Gd 4f": {"electrons_per_atom": 7.1, "centre_eV": -5.18, "lower_mark_eV": -5.3, "upper_mark_eV": -5.0}, "Rh 4d": {"electrons_per_atom": 8.5, "centre_eV": -2.27, "lower_mark_eV": -4.4, "upper_mark_eV": -1.1}, "Te 5s": {"electrons_per_atom": 1.6, "centre_eV": -12.42, "lower_mark_eV": -12.7, "upper_mark_eV": -10.4}, "Te 5p": {"electrons_per_atom": 4.2, "centre_eV": -4.28, "lower_mark_eV": -5.5, "upper_mark_eV": -1.2}}, "shares_within_0.3_eV_of_the_valence_band_top_percent": {"Gd 5d": 34, "Rh 4d": 32, "Te 5p": 25, "Gd 4f": 5, "Te 5s": 1, "the rest": 4}, "shares_within_0.3_eV_of_the_conduction_band_bottom_percent": {"Te 5s": 30, "Gd 5d": 18, "Rh 4d": 7, "Te 5p": 1, "the rest": 45}, "shares_of_the_highest_filled_state_percent": {"Gd 5d": 33, "Rh 4d": 29, "Te 5p": 28, "Gd 4f": 8, "the rest": 3}, "shares_of_the_lowest_empty_state_percent": {"Te 5s": 42, "the rest": 58}, "other_spins_edge_below_the_valence_band_top_eV": 0.22, "other_spins_edge_above_the_conduction_band_bottom_eV": 0.34, "top_and_bottom_have_opposite_spins": true}, "ground_state": {"method": "r²SCAN", "program": "our DFT code", "energy_above_hull_meV_per_atom": 0, "magnetic_order": "ferromagnetic"}, "notes_on_the_results": {"notes": ["Part of Gd 5d lies far down, among the s bands, which pull its lower mark down to −7.8 eV, so that isn't given as a value.", "The rest of the states lies in shells that aren't named, such as most elements' outer s, or in no orbital, as between the atoms. At the conduction-band bottom it is so large that the named shells are a poor description. Most metals' empty p shells aren't projected on, so their neighbours' counts and shares take in part of that weight.", "The remaining notes are on the crystal's structure and ground state.", "In r²SCAN, a gap as narrow as this crystal's is often half the real one, or less."]}, "run_times": {"this_property": ["Our DFT code, r²SCAN single point with density of states (3 atoms, 8×8×8 k-mesh, 15×15×15 k-mesh for the density of states, spin-polarised): 69 s on 4 vCPUs (Intel Xeon)."]}}